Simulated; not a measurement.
{"formula": "La6Mg5Ga", "space_group": "Cmmm", "property": "electric field gradients and quadrupole couplings", "method": {"name": "r²SCAN", "program": "dft", "known_error": "In our tests on 74 crystals, 83 quadrupole couplings of various elements lay typically 10% from the measured ones, and within 25% four times in five, though small ones can be far off."}, "notes": ["The gradients are for atoms at rest. Vzz is the tensor's principal value of largest size. A coupling is the size of eQVzz/h, for the isotope's tabulated quadrupole moment Q (Stone, IAEA, INDC(NDS)-0833, 2021). A site's number counts its element's sites in the structure's order."], "values": {"sites": {"La1": {"Vzz_1e21_V_per_m2": 2.09, "asymmetry": 0.64, "isotope": "139La", "quadrupole_coupling_size_MHz": 10.4, "highest_NQR_line_MHz": 2.14}, "La2": {"Vzz_1e21_V_per_m2": -3.44, "asymmetry": 0.04, "isotope": "139La", "quadrupole_coupling_size_MHz": 17.1, "highest_NQR_line_MHz": 3.67}, "Mg1": {"Vzz_1e21_V_per_m2": 0.54, "asymmetry": 0.46, "isotope": "25Mg", "quadrupole_coupling_size_MHz": 2.61, "highest_NQR_line_MHz": 0.755}, "Mg2": {"Vzz_1e21_V_per_m2": 0.05, "asymmetry": 0.37, "isotope": "25Mg", "quadrupole_coupling_size_MHz": 0.251, "highest_NQR_line_MHz": 0.073}, "Mg3": {"Vzz_1e21_V_per_m2": -0.16, "asymmetry": 0.47, "isotope": "25Mg", "quadrupole_coupling_size_MHz": 0.791, "highest_NQR_line_MHz": 0.228}, "Ga": {"Vzz_1e21_V_per_m2": -0.83, "asymmetry": 0.53, "Vzz_axis": "along c", "isotope": "69Ga", "quadrupole_coupling_size_MHz": 3.44, "highest_NQR_line_MHz": 1.8}}}, "structure": {"cell": {"a": 5.546, "b": 16.669, "c": 7.933}, "sites": [["La", "4k", 0, 0, 0.2667], ["La", "8n", 0, 0.3397, 0.259], ["Mg", "2b", 0.5, 0, 0], ["Mg", "4i", 0, 0.1687, 0], ["Mg", "4j", 0, 0.1742, 0.5], ["Ga", "2c", 0.5, 0, 0.5]], "relaxed_in": "r²SCAN", "starting_structure": "a calculated one from the Alexandria database"}, "ground_state": {"method": "r²SCAN", "program": "dft", "energy_above_hull_meV_per_atom": 19, "magnetic_order": "none"}, "notes_on_the_results": {"notes": ["By Löwdin's projections, Ga's p orbital along the axis of Vzz holds 0.84 electrons, and the two across it 0.80 each on average. These counts move charge from anions to cations, so they compare only between sites with like neighbours, and to about 0.03 electron. In our tests an imbalance of under 0.2 electron followed the gradient poorly.", "At La1, La2, Mg1, Mg2 and Mg3, a coarser mesh of k-points may change the gradient by up to a quarter, or by 0.04 × 10²¹ V/m² where it is small."]}, "run_times": {"this_property": ["r²SCAN single point with electric field gradients, 2 runs (12 atoms): 10 s (300 k-points) and 14 s (540 k-points) on 16 vCPUs (AMD EPYC).", "r²SCAN single point (12 atoms, 300 k-points): 16 s on 16 vCPUs (AMD EPYC).", "Together these used 11 vCPU-minutes."]}}